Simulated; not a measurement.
{"formula": "NaAuP2", "space_group": "C2/c", "property": "Mössbauer parameters", "of": {"nucleus": "197Au"}, "method": {"name": "r²SCAN", "program": "dft", "known_error": "Those of linear gold(I) were 11 to 38% too small, and those of square-planar gold(III) up to 1.9 mm/s off, most of all where the measured one is near zero."}, "notes": ["Spin–orbit coupling is left out, which can move the gradients at and beside Au. In our tests it moved some heavy elements' by next to nothing, and Bi's in Bi₂Se₃ by over half.", "The line was fitted to shifts from −1.47 to +2.45 mm/s, so one outside that range may be further off."], "caution": "The crystal's structure or ground state is in some doubt; see the notes after the results.", "structure": {"cell": {"a": 6.222, "b": 10.813, "c": 5.684, "beta": 121.94}, "sites": [["Na", "4e", 0, 0.1832, 0.25], ["Au", "4e", 0, 0.9076, 0.25], ["P", "8f", 0.0525, 0.4055, 0.9681]], "relaxed_in": "r²SCAN", "starting_structure": "a calculated one from the Open Quantum Materials Database"}, "values": {"sites": {"Au": {"isomer_shift_mm_per_s": null, "quadrupole_splitting_mm_per_s": -7.54, "Vzz_1e21_V_per_m2": -71.0, "asymmetry": 0.11, "Vzz_axis": "towards a neighbouring P"}}}, "ground_state": {"method": "r²SCAN", "program": "dft", "energy_above_hull_meV_per_atom": 0, "magnetic_order": "none"}, "notes_on_the_results": {"notes": ["The parameters are for atoms at rest. Velocities are for the γ ray of 77.3 keV. The splitting has the sign of eQVzz, for the ground level's tabulated quadrupole moment Q of +547 mb (Stone, IAEA, INDC(NDS)-0833, 2021).", "At Au the isomer shift comes out as +5.23 mm/s.", "By Löwdin's projections in the DFT code, Au's d orbitals hold 9.69 electrons, and dxy + dx²−y² − (dxz + dyz)/2 − dz² is +0.22, with z along the axis of Vzz. These counts move charge from anions to cations, so they compare only between sites with like neighbours, and to about 0.03 electron. A positive imbalance makes Vzz more positive, but uneven p orbitals, which aren't counted, often outweigh it.", "The isomer shift is against a source in Pt, from the density at the nucleus by a straight line that is fitted to the measured shifts of 12 sites. It misses those by nearly a fifth of their range, so the shift isn't given as a value.", "The remaining notes are on the crystal's structure and ground state.", "The crystal's relaxation began in space group Cc with 8 atoms in the primitive cell, and ended within 0.03 Å of the higher symmetry of space group C2/c.", "In r²SCAN, a gap as narrow as this crystal's is often half the real one, or less."]}, "run_times": {"this_property": ["r²SCAN single point with electric field gradients (8 atoms, 252 k-points): 17 s on 4 vCPUs (Intel Xeon).", "r²SCAN single point (8 atoms, 252 k-points): 20 s on 4 vCPUs (Intel Xeon).", "Together these used 2.5 vCPU-minutes."]}}